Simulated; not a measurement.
{"material": "amorphous Si₉₄B₆ oxynitride with 82% N", "nominal_atomic_percent": {"B": 2.5, "N": 47.79, "O": 10.49, "Si": 39.21}, "how_its_cells_were_made": "The learned potential PET-MAD-S 1.6 cooled 6 melts of about 100 atoms (starting temperature 4000 to 4400 K) at 110 to 120 K/ps, with its pressure corrected to DFT's, to 45% of their starting temperature, and then to 300 K in a few ps. VASP, in r²SCAN+rVV10 without spin, then relaxed each glass's atoms and volume at 0 K. Springs kept the hot anions from pairing. So fast a quench leaves more disorder than a real glass has, and the composition may really crystallise or unmix.", "cell": "Number 5 of 6. One cell's values scatter about the glass's.", "atoms_in_the_cell": {"B": 3, "N": 47, "O": 10, "Si": 38}, "structure": {"method": "A learned potential's quench, last relaxed in r²SCAN+rVV10 by our DFT code.", "cubic_cell_side_angstrom": 10.344, "positions_angstrom": {"B": [[1.25, 5.16, 4.0], [8.51, 7.0, 1.46], [3.24, 0.56, 5.86]], "N": [[9.05, 8.91, 8.54], [0.14, 5.29, 6.68], [7.03, 3.85, 10.08], [3.7, 2.94, 8.11], [2.09, 0.85, 9.26], [6.42, 6.56, 3.74], [0.44, 7.17, 10.12], [9.38, 7.89, 2.24], [4.64, 0.44, 2.96], [5.68, 9.22, 4.85], [9.62, 0.95, 8.42], [3.09, 3.08, 2.47], [6.14, 1.62, 8.77], [6.93, 1.53, 4.07], [2.44, 5.96, 3.77], [10.32, 10.02, 5.87], [5.37, 9.61, 0.51], [1.45, 3.94, 4.7], [7.69, 0.21, 0.26], [8.26, 3.59, 7.63], [0.92, 2.87, 7.47], [8.62, 5.59, 1.42], [0.13, 9.78, 0.41], [3.95, 8.19, 2.83], [8.59, 5.93, 8.87], [2.01, 3.54, 10.1], [1.39, 9.08, 7.57], [0.45, 1.81, 1.08], [4.46, 4.46, 0.23], [0.84, 1.63, 3.87], [5.51, 4.59, 7.84], [3.79, 0.24, 7.29], [10.17, 5.62, 3.88], [5.31, 2.01, 0.96], [5.72, 2.44, 6.44], [3.03, 4.8, 6.46], [8.96, 3.06, 2.62], [2.77, 9.62, 5.16], [2.86, 0.35, 1.39], [6.22, 4.01, 2.5], [8.91, 1.89, 5.87], [2.65, 6.11, 1.07], [3.22, 1.87, 5.34], [7.88, 7.73, 0.35], [7.03, 9.22, 2.68], [7.36, 3.94, 4.72], [9.3, 0.32, 3.31]], "O": [[0.69, 7.57, 5.36], [3.01, 5.9, 8.84], [2.89, 8.47, 9.57], [4.83, 4.72, 4.93], [1.57, 8.23, 2.13], [8.43, 6.33, 6.16], [9.64, 3.8, 9.99], [3.99, 7.26, 5.44], [0.66, 4.39, 1.82], [8.32, 8.44, 4.64]], "Si": [[6.69, 3.36, 8.43], [7.37, 2.97, 3.25], [10.14, 9.83, 7.56], [2.26, 2.57, 4.1], [2.14, 2.48, 8.69], [4.12, 9.58, 1.8], [1.45, 0.56, 0.48], [2.66, 9.76, 8.45], [9.93, 0.91, 4.84], [6.1, 0.13, 3.7], [6.98, 9.09, 0.91], [2.68, 7.08, 2.46], [1.35, 8.98, 5.85], [9.13, 7.45, 9.39], [9.12, 10.27, 9.72], [2.23, 6.92, 9.88], [1.39, 4.18, 6.41], [9.55, 2.35, 7.43], [0.31, 8.26, 1.14], [4.84, 1.56, 7.67], [7.25, 2.45, 5.57], [3.49, 5.77, 5.13], [4.07, 8.65, 4.56], [9.92, 6.36, 5.41], [0.54, 3.39, 0.53], [8.73, 9.12, 3.19], [5.79, 3.67, 0.89], [9.57, 4.71, 2.58], [6.77, 8.04, 4.2], [10.06, 1.69, 2.58], [8.88, 5.23, 7.34], [2.96, 4.33, 1.06], [6.23, 4.98, 3.97], [3.94, 1.65, 1.96], [6.09, 0.85, 10.32], [4.14, 4.66, 8.89], [4.49, 3.77, 6.52], [8.4, 4.83, 10.2]]}}, "density": {"method": "The volume that VASP's r²SCAN+rVV10 gave after the learned potential's quench.", "known_error": "It was 4% from the measured density (root mean square) in 45 oxide glasses and dense films.", "g_per_cm3": 2.88}, "thermal_conductivity": {"method": "Calculated by the harmonic theory of Allen and Feldman, in r²SCAN+rVV10 without spin, by our plane-wave PAW DFT code. That relaxed the cell's atoms again at its volume, to 0.003 eV/Å, and found its force constants by perturbation theory, at 500 eV and Γ. They were interpolated to 4×4×4 wavevectors, with the long-ranged forces of the Born charges. A mode's diffusivity sums its couplings to the others by the heat flux, and we gave that sum's delta function a Gaussian's standard deviation of 1.9 meV, which is four spacings of the lower half of the modes. The modes have Bose–Einstein statistics, and the structure is frozen at every temperature. Anharmonicity, the long free paths of sound waves, any electrons' heat and a film's interfaces are left out.", "known_error": "It usually reads low, and it failed its check on films. For about 55 bulk oxide glasses at room temperature, it gave a median 0.8 of the measured value, and 0.65 to 1.1 for eight in ten. About a quarter of those were measured as diffusivities, which we multiplied by our own heat capacities. For 19 oxide and nitride films the median was 0.8 too, but that range was 0.5 to 1.6, and it predicted the changes between one laboratory's films no better than assuming none. In–Zn and In–Ga–Zn oxides read 0.45 to 0.75, and no oxide of Hf or Zr could be checked. Other temperatures are nearly unchecked, and the cold values can be much lower still, as Si₃N₄'s was at 100 K.", "cautions": ["Some of these results are doubtful; see the notes after them."], "at_300_k_w_per_m_k": 1.31, "along_x_y_and_z_at_300_k_w_per_m_k": [1.27, 1.43, 1.24], "by_temperature_w_per_m_k": {"100 K": 0.467, "150 K": 0.763, "200 K": 0.997, "250 K": 1.18, "300 K": 1.31, "400 K": 1.5, "500 K": 1.61, "600 K": 1.68}, "notes_on_the_results": {"cautions": ["In this cell, halving or doubling the Gaussian changes the value at 100 K by 13%."]}}, "dielectric_response": {"method": "Perturbation theory in r²SCAN+rVV10 by our DFT code, on a shifted 2×2×2 mesh, with the ions' part from the harmonic modes at Γ. One soft mode can dominate that part in a cell.", "known_error": "These weren't themselves checked against measurements. In 356 oxide cells both constants were a median 2% above those of a method in VASP, whose static constant erred by about 25% against measured oxides. That one was 1.6 to 1.8 times too high for five of nine films with much La or Zr, and only 0.4 to 0.6 of the four highest measured constants, those of Nb₂O₅, SrTa₂O₆, LaLuO₃ and a bismuth borate.", "electronic_dielectric_constant": 3.72, "static_dielectric_constant": 7.65, "mean_born_charges_e": {"B": 2.02, "N": -2.34, "O": -2.02, "Si": 3.27}}, "run_times": ["r²SCAN+rVV10 relaxation, perturbation theory with a field and Allen–Feldman sums in our DFT code (98 atoms): 325 s on 16 vCPUs (AMD EPYC)."]}